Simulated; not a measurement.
{"subject": "Diffusion of one Cr adatom at a close-packed step of Ir(100)", "series": ["Adatoms at a close-packed step of Ir(100), in which the adatom changes", "Cr adatoms at a close-packed step of metals' fcc (100) faces, in which the substrate's metal changes"], "substrate": "The cell has Ir₈₀ and one adatom, in 10.84 × 12.42 Å at 84°, and is 23.5 Å high. It was cut from the fcc crystal (a = 3.834 Å in r²SCAN+rVV10), with close-packed rows along x, and its lowest 40 atoms are held. The slab is the vicinal (9 1 1) face, whose straight steps have no kinks and lie only four or five rows apart. The clean slab was relaxed in each semilocal method, also from one random shake, which found nothing lower by over 0.02 eV. No other reconstruction was tried, whatever the real face does.", "method": {"r²SCAN+rVV10": "Plane-wave PAW in the DFT code, with a cutoff of 570 eV (the middle of a smooth one), 3 × 3 k-points centred on Γ, Gaussian smearing of 0.15 eV extrapolated to zero, and a dipole correction. Spin is collinear, with a free moment. Each site and saddle is converged to 0.03 eV/Å on DFT's own forces, and each saddle's DFT curvature along its path is negative or nearly zero, unless a doubt says otherwise. Forces had an SCF tolerance of 1e-6 eV an atom, which is looser than the default. Each energy had the default, and the program's search for lower electronic states.", "PBEsol": "Converged in the same way at its own lattice constant (-0.1%), with a cutoff of 420 eV. Its points began at r²SCAN+rVV10's, and it had no search of its own for other sites or paths.", "RPBE": "Converged in the same way at its own lattice constant (+1.4%), with a cutoff of 420 eV. Its points began at r²SCAN+rVV10's, and it had no search of its own for other sites or paths.", "search": "The learned potential PET-OMat-S v1.0.0, corrected to this case's 63 r²SCAN+rVV10 points, proposed the structures. From 23 unlike places it found 4 sites and traced 6 paths between sites, and 1 exchange with one surface atom, of which DFT followed the lowest if it came within about 0.6 eV of the hops. Every energy here is DFT's, but which sites a saddle joins, and the stability of each point in other directions, rest on that corrected potential.", "left_out": "The energies have no zero-point or thermal part, and no spin–orbit coupling. The cell is neutral, and the surface has no defects but those named."}, "known_errors": ["Against 5 measured barriers along steps, r²SCAN+rVV10's median error is 35% (0.27 eV), and against 10 measured Ehrlich–Schwoebel barriers it is 0.15 eV (120% of their mean size), with 0.68 eV the worst. PBEsol's are 39% and 136%, and RPBE's 30% and 98%. Always guessing the median measured value would err by 18% and 0.05 eV (44%), so both miss our marks. It was noticed afterwards that one measured descent probably counts from a trap at the step's brink. Counted so, r²SCAN+rVV10's median error falls to 0.10 eV (85%), which still misses. Real steps have kinks, at which descent can be easier. On flat faces, mostly of metals, r²SCAN+rVV10's barriers have a median error of 26% against 87 measurements, which misses our mark of 20%.", "Against 26 measured adsorption energies of metal atoms, nearly all on metals, r²SCAN+rVV10's median error is 26% (0.53 eV; always guessing the measured median gives 15%), and it binds too strongly in 21. That misses our mark of 10%.", "A harder search from other starts, begun on another potential, was made for 7 random cases of this sort (1 slower one had not ended, and may do worse). It changed none of 27 barriers by over 0.03 eV, and 1 more had a value in only one of the searches. Rearranged structures are only met by chance, and it met one over 0.1 eV below the usual search's lowest in none of those cases.", "In 4 random cases at steps, one more layer with a finer k-mesh and more vacuum changed barriers by a mean of 0.02 eV (4% of their mean size) and at most 0.05 eV, and adsorption energies by a mean of 0.01 eV (1% or less of their mean size) and at most 0.01 eV. It changed one case's Ehrlich–Schwoebel barriers by more, from +0.09 to -0.06 eV by a hop, and from -0.07 to -0.16 by exchange. Wider terraces weren't tried. "], "meanings": "An adsorption energy is from the clean slab and the free atom, and is negative where the atom binds. The terrace's hop runs along the step, between the first and second rows behind the edge's own. A barrier for descending counts from the lowest site at the brink, or from the terrace's if the brink has none. An Ehrlich–Schwoebel barrier is the descent's saddle less that of the terrace's hop. In an exchange the adatom takes the place of an atom of the edge, and pushes it out to the step's foot. Exchange on the terrace and along the foot isn't covered, though on some (100) faces it is the terrace's easier move.", "energies_eV": {"barrier for hopping on the terrace": {"r²SCAN+rVV10": 0.786, "PBEsol": 0.889, "RPBE": 0.74}, "barrier for hopping along the step's foot": {"r²SCAN+rVV10": 0.609, "PBEsol": 0.781, "RPBE": 0.628}, "barrier for descending by exchange": {"r²SCAN+rVV10": 1.543, "PBEsol": 1.264, "RPBE": 1.221}, "Ehrlich–Schwoebel barrier, by exchange": {"r²SCAN+rVV10": 0.823, "PBEsol": 0.49, "RPBE": 0.529}, "energy at the step's foot, from the terrace": {"r²SCAN+rVV10": -0.392, "PBEsol": -0.389, "RPBE": -0.335}, "adsorption energy at the step's foot": {"r²SCAN+rVV10": -4.721, "PBEsol": -5.16, "RPBE": -4.113}}, "not_found": ["r²SCAN+rVV10 has no barrier for descending by a hop, as it didn't converge on a saddle at the top of the path."], "agreement_between_methods": ["The barrier for hopping along the step's foot spans 0.172 eV among these 3 methods, or 26% of their mean size.", "The adsorption energy at the step's foot spans 1.047 eV among these 3 methods, or 22% of their mean size.", "They agree on the sign of each energy that more than one of them gives."], "rates_per_second": {"about": "At 25, 100, 250 and 400 °C, for crossing one copy of that saddle from the site that its barrier counts from, by transition-state theory with no tunnelling or recrossing. Every method takes r²SCAN+rVV10's prefactors, which treat the adatom alone, on a held slab, as a quantum harmonic oscillator. The prefactors haven't been checked against measurements, and an error of 0.1 eV in a barrier changes a rate 49-fold at 25 °C and 5.6-fold at 400 °C.", "hopping on the terrace": {"prefactor": "4.5e12, 4.5e12, 4.5e12, 4.5e12 (from vibrations of 4.0, 4.0 and 5.8 THz at the site, and 3.7 and 5.6 THz across the saddle)", "r²SCAN+rVV10": "2.3e-1, 1.1e2, 1.2e5, 5.8e6", "PBEsol": "4.3e-3, 4.4e0, 1.2e4, 9.8e5", "RPBE": "1.4e0, 4.6e2, 3.3e5, 1.3e7", "fastest_over_slowest": "3.3e2, 1.0e2, 27, 13"}, "hopping along the step's foot": {"prefactor": "6.2e12, 6.1e12, 6.0e12, 6.0e12 (from vibrations of 4.3, 4.5 and 6.0 THz at the site, and 3.0 and 6.4 THz across the saddle)", "r²SCAN+rVV10": "3.1e2, 3.6e4, 8.2e6, 1.7e8", "PBEsol": "3.9e-1, 1.7e2, 1.8e5, 8.6e6", "RPBE": "1.5e2, 2.0e4, 5.4e6, 1.2e8", "fastest_over_slowest": "8.1e2, 2.1e2, 45, 19"}, "descending by exchange": {"prefactor": "4.5e12, 4.5e12, 4.5e12, 4.5e12 (assumed to be that for hopping on the terrace, so these rates may be tenfold off or more)", "r²SCAN+rVV10": "3.8e-14, 6.5e-9, 6.1e-3, 1.2e1", "PBEsol": "2.0e-9, 3.8e-5, 3.0e0, 1.5e3", "RPBE": "1.0e-8, 1.5e-4, 7.7e0, 3.2e3", "fastest_over_slowest": "2.8e5, 2.2e4, 1.3e3, 2.6e2"}}, "sites_and_saddles_in_r²SCAN+rVV10": {"terrace site": {"nearest_neighbours_A": "2 Ir at 2.56, 2 Ir at 2.57", "distance_beyond_the_edge's_row_A": -4.02, "height_over_the_edge's_row_A": 1.81, "most_displaced_atom_of_the_slab": "Ir, by 0.04 Å", "adatom's_Bader_charge_e": 0.89, "adatom's_Hirshfeld_moment_muB": 3.57, "cell's_moment_muB": 2.76, "change_in_the_work_function_eV": -0.56, "atoms_around_the_adatom_A": "Cr 0.00 0.00 0.00; Ir 1.36 -1.09 -1.88; Ir -1.36 -1.09 -1.88; Ir -1.36 1.59 -1.49; Ir 1.36 1.59 -1.49; Ir 0.00 0.51 -3.51"}, "saddle on the terrace": {"energy_over_the_terrace_site_eV": 0.786, "nearest_neighbours_A": "2 Ir at 2.45", "distance_beyond_the_edge's_row_A": -4.02, "height_over_the_edge's_row_A": 2.11, "most_displaced_atom_of_the_slab": "Ir, by 0.05 Å", "adatom's_Bader_charge_e": 0.8, "adatom's_Hirshfeld_moment_muB": 4.04, "cell's_moment_muB": 2.83, "change_in_the_work_function_eV": -0.73, "adatom's_rough_share_of_the_motion_along_the_path": 0.99, "atoms_around_the_adatom_A": "Cr 0.00 0.00 0.00; Ir 0.00 1.67 -1.79; Ir 0.00 -1.08 -2.20; Ir -2.71 -1.04 -2.19; Ir 2.71 -1.04 -2.19; Ir -2.71 1.63 -1.80; Ir 2.71 1.63 -1.80; Ir 1.36 0.55 -3.80; Ir -1.36 0.55 -3.80"}, "site at the brink": {"energy_over_the_terrace_site_eV": 0.066, "nearest_neighbours_A": "2 Ir at 2.56, 1 Ir at 2.60, 1 Ir at 2.61", "distance_beyond_the_edge's_row_A": -1.33, "height_over_the_edge's_row_A": 1.79, "most_displaced_atom_of_the_slab": "Ir, by 0.03 Å", "adatom's_Bader_charge_e": 0.87, "adatom's_Hirshfeld_moment_muB": 3.65, "cell's_moment_muB": 2.95, "change_in_the_work_function_eV": -0.6, "atoms_around_the_adatom_A": "Cr 0.00 0.00 0.00; Ir 1.36 -1.08 -1.89; Ir -1.36 -1.08 -1.89; Ir 1.36 1.59 -1.55; Ir -1.36 1.59 -1.55; Ir 0.00 0.52 -3.53"}, "saddle of the descent by exchange": {"energy_over_the_terrace_site_eV": 1.609, "nearest_neighbours_A": "1 Ir at 2.32, 1 Ir at 2.34, 1 Ir at 2.49", "distance_beyond_the_edge's_row_A": -0.97, "height_over_the_edge's_row_A": 1.31, "most_displaced_atom_of_the_slab": "Ir, by 1.01 Å, with its neighbours 1 Cr at 2.34, 1 Ir at 2.53, 1 Ir at 2.57, 1 Ir at 2.65 Å", "adatom's_Bader_charge_e": 0.91, "adatom's_Hirshfeld_moment_muB": 2.97, "cell's_moment_muB": 2.07, "change_in_the_work_function_eV": -0.3, "adatom's_rough_share_of_the_motion_along_the_path": 0.44, "atoms_around_the_adatom_A": "Cr 0.00 0.00 0.00; Ir -0.84 -1.57 -1.50; Ir -0.93 2.04 -0.66; Ir 1.91 1.17 -1.10; Ir 1.89 -1.50 -1.47; Ir 0.53 0.09 -3.10; Ir -2.16 0.09 -3.10; Ir -3.42 1.23 -1.11; Ir 0.54 2.82 -2.61; Ir -3.51 -1.48 -1.50"}, "site at the step's foot": {"energy_over_the_terrace_site_eV": -0.392, "nearest_neighbours_A": "2 Ir at 2.55, 2 Ir at 2.64, 1 Ir at 2.72", "distance_beyond_the_edge's_row_A": 2.73, "height_over_the_edge's_row_A": 0.02, "most_displaced_atom_of_the_slab": "Ir, by 0.03 Å", "adatom's_Bader_charge_e": 0.95, "adatom's_Hirshfeld_moment_muB": 3.5, "cell's_moment_muB": 2.29, "change_in_the_work_function_eV": -0.31, "atoms_around_the_adatom_A": "Cr 0.00 0.00 0.00; Ir -1.37 -1.04 -1.88; Ir 1.37 -1.03 -1.88; Ir 1.36 1.62 -1.58; Ir -1.36 1.62 -1.58; Ir 0.00 -2.69 -0.41; Ir 0.00 0.58 -3.62; Ir 2.72 -2.71 -0.42; Ir -2.72 -2.71 -0.42"}, "saddle along the step's foot": {"energy_over_the_terrace_site_eV": 0.217, "nearest_neighbours_A": "1 Ir at 2.44, 1 Ir at 2.71, 1 Ir at 2.78, 1 Ir at 2.79", "distance_beyond_the_edge's_row_A": 2.46, "height_over_the_edge's_row_A": 0.39, "most_displaced_atom_of_the_slab": "Ir, by 0.12 Å", "adatom's_Bader_charge_e": 0.9, "adatom's_Hirshfeld_moment_muB": 3.88, "cell's_moment_muB": 3.09, "change_in_the_work_function_eV": -0.39, "adatom's_rough_share_of_the_motion_along_the_path": 0.99, "atoms_around_the_adatom_A": "Cr 0.00 0.00 0.00; Ir 0.01 -0.73 -2.33; Ir 0.00 1.93 -1.90; Ir -1.34 -2.32 -0.73; Ir 1.35 -2.32 -0.73; Ir -2.72 -0.70 -2.21; Ir 2.73 -0.70 -2.21; Ir -2.70 1.94 -1.92; Ir 2.71 1.94 -1.92"}}, "clean_surface": {"work_function_eV": {"r²SCAN+rVV10": 5.59, "PBEsol": 5.56, "RPBE": 5.28}}, "free_atom": {"moment_muB": {"r²SCAN+rVV10": 6.0, "PBEsol": 6.0, "RPBE": 6.0}}, "run_times": ["r²SCAN+rVV10 relaxation of a bulk metal in the DFT code (1 atoms): 12 s on 8 vCPUs (AMD EPYC).", "r²SCAN+rVV10 relaxation of a clean slab (80 atoms): 917 s on 16 vCPUs (AMD EPYC).", "search for sites and paths on the learned potential PET-OMat-S v1.0.0 (81 atoms): 188 s on 8 vCPUs (AMD EPYC).", "r²SCAN+rVV10 single points that steer the search in the DFT code, 8 runs (81 atoms): 19 to 27 s each on one H100.", "search for sites and paths on the learned potential PET-OMat-S v1.0.0, corrected to the DFT points so far, 4 runs (81 atoms): 145 to 534 s each on 8 vCPUs (AMD EPYC, Intel Xeon).", "r²SCAN+rVV10 points that settle a minimum, and its search for lower states, in the DFT code, 3 runs (81 atoms): 57 to 72 s each on one H100.", "r²SCAN+rVV10 points that settle a saddle, and its search for lower states, in the DFT code, 6 runs (81 atoms): 74 to 104 s each on one H100.", "r²SCAN+rVV10 single point of a clean slab, with the search for lower states, in the DFT code (80 atoms): 865 s on 16 vCPUs (AMD EPYC).", "r²SCAN+rVV10 states of a free atom in the DFT code (1 atoms): 37 s on 8 vCPUs (AMD EPYC).", "r²SCAN+rVV10 single points for the adatom's vibrations in the DFT code, 4 runs (81 atoms): 48 to 54 s each on one H100.", "PBEsol relaxation of a bulk metal in the DFT code (1 atoms): 8 s on 8 vCPUs (AMD EPYC).", "PBEsol relaxation of a clean slab, 2 runs (80 atoms): 46 to 311 s each on 16 vCPUs (AMD EPYC).", "PBEsol single point of a clean slab, with the search for lower states, in the DFT code (80 atoms): 323 s on 16 vCPUs (AMD EPYC).", "PBEsol states of a free atom in the DFT code (1 atoms): 10 s on 8 vCPUs (AMD EPYC).", "PBEsol points that settle a minimum, and its search for lower states, in the DFT code, 3 runs (81 atoms): 45 to 51 s each on one H100.", "PBEsol points that settle a saddle, and its search for lower states, in the DFT code, 3 runs (81 atoms): 50 to 103 s each on one H100.", "RPBE relaxation of a bulk metal in the DFT code (1 atoms): 9 s on 8 vCPUs (AMD EPYC).", "RPBE relaxation of a clean slab, 2 runs (80 atoms): 50 to 303 s each on 16 vCPUs (AMD EPYC).", "RPBE single point of a clean slab, with the search for lower states, in the DFT code (80 atoms): 371 s on 16 vCPUs (AMD EPYC).", "RPBE states of a free atom in the DFT code (1 atoms): 10 s on 8 vCPUs (AMD EPYC).", "RPBE points that settle a minimum, and its search for lower states, in the DFT code, 3 runs (81 atoms): 33 to 75 s each on one H100.", "RPBE points that settle a saddle, and its search for lower states, in the DFT code, 3 runs (81 atoms): 45 to 63 s each on one H100."]}